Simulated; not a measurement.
{"material": "WC on 3C-SiC(001)", "family": "contacts to silicon carbide", "design": {"semiconductor": "3C-SiC", "face": "(001)", "contact": "WC"}, "name": "WC on 3C-SiC(001)", "semiconductor": "3C-SiC", "semiconductor_face": "(001)", "contact": "WC", "contact_structure": "WC type", "contact_space_group": "P-6m2", "spin": "none, so any magnetic order is left out", "terminating_element": null, "segregated_element": null, "method": "Periodic cells of alternating semiconductor and contact, each with two interfaces and its own orientation of the contact, which takes the strain. The learned potential PET-MAD chose each cell's endings and arrangement. Our DFT code then relaxed all but the semiconductor's middle in r²SCAN (PAW, 480 eV). A barrier joins r²SCAN's Fermi level to the bulk's HSE06 band edges through the electrostatic potential in that middle, with spin–orbit coupling in the valence edge. It and the interface energy are means of the cell's two interfaces. The interface energy is against the bulk semiconductor and the strained contact, whose strain energy is the learned potential's, at the chemical potentials given, which are in the middle of any range that is left free, and against the pure element for any added atoms. That with no reservoir has each cell at the potentials that favour it least, of those that the two crystals allow. A relaxation has settled once its forces are under 0.12 eV/Å and the next step promises under 0.03 eV, or once they are under 0.35 eV/Å and two steps have gained under 0.03 eV.", "check_against_measurements": {"summary": "This method failed its comparison with measurements on such contacts. Against 8 published barriers of cleanly laid or reacted contacts on bare 6H-SiC, it was 0.39 eV off (root mean square), and 0.18 eV too high on average. Seven more, on oxygen-covered 3C-SiC, were 0.71 eV too low. Over all 15, the difference between two contacts was 0.51 eV off, which is worse than the 0.41 eV of predicting none, and had the right sign in only 12 of 23 pairs that differ by 0.2 eV or more. Most compounds, and interface energies, are unchecked. The calculated gaps are 0.11 to 0.14 eV under the measured ones in Hara's thesis (Kyoto University). So these values are this method's, and aren't known to be a real contact's.", "properties": {}}, "notes": ["with one cell, the barrier is that of the arrangement found, and another search could give a different one", "every interface is clean and at 0 K; the search lets the outer 3 to 4 Å of each crystal mix, which for a reactive metal can take up most or all of the contact, as that may be only 11 Å thick", "the search is short and can miss the lowest arrangement, and the barriers have no image lowering or band bending", "the k-mesh is shifted to leave out the zone's centre, so states at a band's very edge aren't sampled; a negative barrier means that the Fermi level lies in the band, and its size is rough", "VASP supplied the band edges' small steps from the k-mesh to the true extrema, and the spin–orbit shift"], "electron_barrier_eV": 0.5, "hole_barrier_eV": 1.73, "hse06_band_gap_eV": 2.22, "interface_energy_J_per_m2": 3.16, "interface_energy_with_no_reservoir_J_per_m2": 3.4, "values_are": "means over the cells", "cells_without_a_result": 0, "barrier_standard_error_eV": 0.4, "barrier_standard_error_is": "from the difference between a cell's two interfaces", "chemical_potentials_against_the_elements_eV": {"Si": -0.48, "C": -0.23, "W": -0.23}, "cells": [{"contact_face": "(10-10)", "contact_strains_percent": [2.4, -0.3], "area_angstrom2": 75.8, "formula": "C124Si80W54", "electron_barrier_eV": 0.5, "hole_barrier_eV": 1.73, "interface_energy_J_per_m2": 3.16, "rough_electron_barriers_at_the_semiconductors_upper_and_lower_faces_from_the_field_in_its_middle_eV": [0.9, 0.09], "k_mesh": [4, 4, 1], "largest_force_eV_per_angstrom": 0.059, "relaxation_settled": true, "thickest_mixed_layer_angstrom": 0.0, "contact_atoms": 106, "contact_atoms_over_3.6_angstrom_from_the_semiconductors": 73, "structure_from_the_learned_potential": {"lattice_angstrom": [[6.157, 6.157, 0.0], [-6.157, 6.157, 0.0], [0.616, -4.643, 36.764]], "species": ["C", "C", "C", "C", "C", "C", "C", "C", "C", "W", "W", "W", "W", "W", "W", "W", "W", "W", "C", "C", "C", "C", "C", "C", "C", "Si", "Si", "Si", "Si", "Si", "Si", "Si", "Si", "C", "C", "C", "C", "C", "C", "C", "C", "Si", "Si", "Si", "Si", "Si", "Si", "Si", "Si", "C", "C", "C", "C", "C", "C", "C", "C", "Si", "Si", "Si", "Si", "Si", "Si", "Si", "Si", "C", "C", "C", "C", "C", "C", "C", "C", "Si", "Si", "Si", "Si", "Si", "Si", "Si", "Si", "C", "C", "C", "C", "C", "C", "C", "C", "Si", "Si", "Si", "Si", "Si", "Si", "Si", "Si", "C", "C", "C", "C", "C", "C", "C", "C", "Si", "Si", "Si", "Si", "Si", "Si", "Si", "Si", "C", "C", "C", "C", "C", "C", "C", "C", "Si", "Si", "Si", "Si", "Si", "Si", "Si", "Si", "C", "C", "C", "C", "C", "C", "C", "C", "Si", "Si", "Si", "Si", "Si", "Si", "Si", "Si", "C", "C", "C", "C", "C", "C", "C", "C", "Si", "Si", "Si", "Si", "Si", "Si", "Si", "Si", "C", "C", "C", "C", "C", "C", "C", "C", "Si", "Si", "Si", "Si", "Si", "Si", "Si", "Si", "W", "W", "W", "W", "W", "W", "W", "W", "W", "C", "C", "C", "C", "C", "C", "C", "C", "C", "W", "W", "W", "W", "W", "W", "W", "W", "W", "C", "C", "C", "C", "C", "C", "C", "C", "C", "W", "W", "W", "W", "W", "W", "W", "W", "W", "C", "C", "C", "C", "C", "C", "C", "C", "C", "W", "W", "W", "W", "W", "W", "W", "W", "W", "C", "C", "C", "C", "C", "C", "C", "C", "C", "W", "W", "W", "W", "W", "W", "W", "W", "W"], "cartesian_positions_angstrom": [[-0.0, 8.214, -14.441], [4.104, 4.115, -14.419], [6.154, 6.162, -14.406], [2.071, 6.166, -14.395], [0.02, 4.117, -14.387], [-2.061, 6.169, -14.383], [4.083, 8.214, -14.382], [-4.086, 4.124, -14.385], [-4.108, 8.205, -14.372], [-1.008, 3.079, -12.811], [0.984, 9.24, -12.792], [-3.059, 9.249, -12.782], [1.023, 5.152, -12.711], [-5.124, 7.175, -12.707], [3.088, 7.166, -12.704], [-3.074, 5.159, -12.7], [-1.018, 11.288, -12.7], [-1.015, 7.199, -12.698], [-1.027, 9.246, -12.145], [-1.029, 5.054, -11.961], [-1.017, 1.107, -11.96], [1.046, 7.253, -11.962], [1.037, 11.235, -11.956], [3.074, 5.002, -11.731], [-3.078, 7.329, -11.725], [1.656, 4.679, -10.379], [-4.505, 7.646, -10.375], [4.476, 4.661, -10.365], [-1.685, 7.657, -10.362], [-1.815, 4.691, -10.326], [1.818, 7.634, -10.327], [4.347, 7.629, -10.326], [-4.341, 4.693, -10.321], [1.582, 3.086, -9.341], [-1.556, 3.083, -9.342], [1.557, 9.241, -9.336], [-1.59, 9.24, -9.318], [4.59, 6.138, -9.211], [-1.567, 6.182, -9.209], [1.571, 6.144, -9.208], [-4.585, 6.182, -9.203], [0.004, 3.084, -8.24], [-0.006, 9.238, -8.234], [-0.0, 12.317, -8.174], [0.001, 6.161, -8.174], [-3.078, 3.083, -8.167], [3.072, 3.083, -8.156], [-3.077, 6.18, -8.098], [3.079, 6.143, -8.101], [0.0, 4.605, -7.112], [0.0, 1.559, -7.113], [0.0, 10.763, -7.111], [-0.001, 7.714, -7.11], [-3.079, 4.611, -7.07], [3.08, 7.711, -7.072], [-3.082, 7.722, -7.054], [3.076, 4.601, -7.055], [-1.532, 4.611, -5.992], [1.532, 7.707, -5.991], [1.532, 10.768, -5.99], [-1.532, 1.55, -5.991], [-1.531, 7.708, -5.986], [-1.53, 10.767, -5.986], [1.529, 4.611, -5.985], [1.528, 1.551, -5.984], [-1.536, 3.081, -4.901], [-1.535, 6.158, -4.911], [-4.623, 6.158, -4.91], [1.532, 3.081, -4.896], [1.534, 6.16, -4.91], [1.536, 9.237, -4.9], [-1.534, 9.237, -4.896], [4.622, 6.159, -4.911], [0.0, 0.0, -3.81], [0.0, 3.079, -3.81], [-3.079, 3.079, -3.81], [-3.079, 6.157, -3.81], [3.079, 3.079, -3.81], [3.079, 6.157, -3.81], [0.0, 6.157, -3.81], [0.0, 9.236, -3.81], [0.0, 1.539, -2.721], [0.0, 4.618, -2.721], [-3.079, 4.618, -2.721], [-3.079, 7.696, -2.721], [3.079, 4.618, -2.721], [3.079, 7.696, -2.721], [0.0, 7.696, -2.721], [0.0, 10.775, -2.721], [1.539, 10.775, -1.633], [1.539, 1.539, -1.633], [4.618, 7.696, -1.633], [-1.539, 4.618, -1.633], [-1.539, 7.696, -1.633], [4.618, 4.618, -1.633], [1.539, 4.618, -1.633], [1.539, 7.696, -1.633], [-4.618, 6.157, -0.544], [1.539, 3.079, -0.544], [-1.539, 3.079, -0.544], [-1.539, 6.157, -0.544], [-1.539, 9.236, -0.544], [4.618, 6.157, -0.544], [1.539, 6.157, -0.544], [1.539, 9.236, -0.544], [-3.079, 3.079, 0.544], [-3.079, 6.157, 0.544], [0.0, 0.0, 0.544], [0.0, 3.079, 0.544], [0.0, 6.157, 0.544], [0.0, 9.236, 0.544], [3.079, 3.079, 0.544], [3.079, 6.157, 0.544], [-3.079, 4.618, 1.633], [-3.079, 7.696, 1.633], [0.0, 1.539, 1.633], [0.0, 4.618, 1.633], [0.0, 7.696, 1.633], [0.0, 10.775, 1.633], [3.079, 4.618, 1.633], [3.079, 7.696, 1.633], [4.618, 7.696, 2.721], [-1.539, 4.618, 2.721], [-4.618, 4.618, 2.721], [1.539, 1.539, 2.721], [1.539, 4.618, 2.721], [1.539, 7.696, 2.721], [-1.539, 7.696, 2.721], [4.618, 4.618, 2.721], [-1.539, 3.079, 3.81], [-1.539, 6.157, 3.81], [-4.618, 6.157, 3.81], [1.539, 3.079, 3.81], [1.539, 6.157, 3.81], [1.539, 9.236, 3.81], [-1.539, 9.236, 3.81], [4.618, 6.157, 3.81], [-0.0, -0.004, 4.901], [-0.0, 3.078, 4.9], [-3.078, 3.079, 4.9], [-3.082, 6.148, 4.904], [3.076, 3.083, 4.903], [3.08, 6.155, 4.899], [0.004, 6.15, 4.902], [0.004, 9.241, 4.903], [-0.012, 1.536, 5.98], [3.088, 7.696, 5.979], [0.017, 7.695, 5.981], [-3.094, 7.694, 5.982], [3.078, 4.625, 6.001], [0.001, 4.609, 6.001], [-3.082, 4.606, 6.006], [0.003, 10.78, 6.006], [-1.538, 7.693, 7.038], [1.515, 1.535, 7.07], [1.564, 7.694, 7.072], [4.616, 7.694, 7.08], [-1.539, 4.593, 7.096], [4.618, 4.636, 7.097], [1.54, 4.617, 7.1], [1.54, 10.769, 7.112], [-1.541, 9.241, 8.117], [-1.538, 6.144, 8.116], [1.516, 3.073, 8.162], [1.564, 6.161, 8.172], [-4.638, 6.159, 8.176], [1.56, 9.22, 8.189], [-1.54, 3.049, 8.204], [4.615, 6.18, 8.204], [-3.054, 8.968, 9.198], [-0.032, 6.394, 9.202], [-3.041, 6.429, 9.209], [-0.041, 8.982, 9.213], [0.008, 2.968, 9.322], [0.002, 0.106, 9.328], [3.074, 6.262, 9.344], [3.084, 9.136, 9.356], [-1.425, 7.685, 11.388], [0.59, 1.534, 11.45], [2.695, 7.682, 11.466], [0.637, 9.784, 11.51], [0.623, 5.602, 11.504], [-1.435, 3.573, 11.521], [2.678, 3.616, 11.517], [4.723, 5.634, 11.52], [-3.494, 5.582, 11.519], [-1.433, 9.728, 12.265], [-1.43, 5.635, 12.263], [0.618, 7.679, 12.266], [-3.483, 7.686, 12.275], [-1.433, 1.525, 12.286], [0.631, 3.574, 12.331], [-5.533, 5.642, 12.335], [-3.49, 3.569, 12.356], [2.661, 5.633, 12.352], [-0.411, 6.664, 13.945], [-2.453, 8.704, 13.952], [-0.405, 2.55, 13.972], [3.699, 6.66, 13.98], [-0.41, 10.761, 13.977], [-4.507, 6.664, 13.979], [1.64, 8.705, 13.984], [-2.453, 4.608, 13.987], [1.644, 4.605, 14.019], [-2.46, 2.548, 14.825], [-0.407, 0.5, 14.823], [-4.513, 4.604, 14.828], [1.64, 6.66, 14.825], [3.699, 4.599, 14.825], [-0.411, 8.705, 14.81], [-0.41, 4.606, 14.824], [1.648, 2.548, 14.824], [-2.457, 6.658, 14.811], [0.618, 9.735, 16.498], [2.672, 7.683, 16.5], [4.726, 5.631, 16.501], [-1.432, 7.684, 16.493], [0.618, 5.632, 16.5], [2.675, 3.577, 16.499], [-3.483, 5.632, 16.497], [-1.432, 3.579, 16.5], [0.621, 1.526, 16.499], [-3.487, 3.576, 17.34], [-1.434, 1.523, 17.342], [-5.539, 5.627, 17.341], [0.616, 7.681, 17.338], [2.671, 5.628, 17.341], [-1.433, 9.732, 17.34], [-1.436, 5.629, 17.339], [0.618, 3.575, 17.34], [-3.485, 7.68, 17.338], [-0.406, 10.76, 19.016], [1.646, 8.709, 19.014], [3.698, 6.656, 19.017], [-2.456, 8.708, 19.014], [-0.408, 6.658, 19.011], [1.647, 4.603, 19.014], [-4.511, 6.655, 19.015], [-2.46, 4.604, 19.015], [-0.405, 2.549, 19.014], [-4.513, 4.599, 19.855], [-2.461, 2.548, 19.855], [-0.41, 0.494, 19.856], [-0.408, 8.706, 19.853], [1.645, 6.655, 19.851], [3.699, 4.6, 19.858], [-2.463, 6.655, 19.852], [-0.41, 4.601, 19.851], [1.649, 2.545, 19.85], [4.721, 5.634, 21.542], [0.622, 9.728, 21.539], [2.673, 7.68, 21.536], [2.68, 3.57, 21.535], [-1.433, 7.684, 21.536], [0.62, 5.634, 21.521], [0.62, 1.522, 21.529], [-3.49, 5.633, 21.538], [-1.435, 3.571, 21.526]]}, "structure_relaxed_in_r2scan": {"lattice_angstrom": [[6.157, 6.157, 0.0], [-6.157, 6.157, 0.0], [0.626, -4.627, 36.73]], "species": ["C", "C", "C", "C", "C", "C", "C", "C", "C", "W", "W", "W", "W", "W", "W", "W", "W", "W", "C", "C", "C", "C", "C", "C", "C", "Si", "Si", "Si", "Si", "Si", "Si", "Si", "Si", "C", "C", "C", "C", "C", "C", "C", "C", "Si", "Si", "Si", "Si", "Si", "Si", "Si", "Si", "C", "C", "C", "C", "C", "C", "C", "C", "Si", "Si", "Si", "Si", "Si", "Si", "Si", "Si", "C", "C", "C", "C", "C", "C", "C", "C", "Si", "Si", "Si", "Si", "Si", "Si", "Si", "Si", "C", "C", "C", "C", "C", "C", "C", "C", "Si", "Si", "Si", "Si", "Si", "Si", "Si", "Si", "C", "C", "C", "C", "C", "C", "C", "C", "Si", "Si", "Si", "Si", "Si", "Si", "Si", "Si", "C", "C", "C", "C", "C", "C", "C", "C", "Si", "Si", "Si", "Si", "Si", "Si", "Si", "Si", "C", "C", "C", "C", "C", "C", "C", "C", "Si", "Si", "Si", "Si", "Si", "Si", "Si", "Si", "C", "C", "C", "C", "C", "C", "C", "C", "Si", "Si", "Si", "Si", "Si", "Si", "Si", "Si", "C", "C", "C", "C", "C", "C", "C", "C", "Si", "Si", "Si", "Si", "Si", "Si", "Si", "Si", "W", "W", "W", "W", "W", "W", "W", "W", "W", "C", "C", "C", "C", "C", "C", "C", "C", "C", "W", "W", "W", "W", "W", "W", "W", "W", "W", "C", "C", "C", "C", "C", "C", "C", "C", "C", "W", "W", "W", "W", "W", "W", "W", "W", "W", "C", "C", "C", "C", "C", "C", "C", "C", "C", "W", "W", "W", "W", "W", "W", "W", "W", "W", "C", "C", "C", "C", "C", "C", "C", "C", "C", "W", "W", "W", "W", "W", "W", "W", "W", "W"], "cartesian_positions_angstrom": [[-0.004, 8.202, -14.439], [4.12, 4.109, -14.425], [6.159, 6.158, -14.402], [2.068, 6.145, -14.397], [0.02, 4.091, -14.39], [-2.06, 6.166, -14.386], [4.079, 8.214, -14.397], [-4.088, 4.105, -14.396], [-4.103, 8.208, -14.38], [-1.039, 3.074, -12.852], [0.984, 9.226, -12.819], [-3.011, 9.245, -12.786], [1.019, 5.127, -12.716], [-5.122, 7.19, -12.714], [3.085, 7.155, -12.759], [-3.079, 5.141, -12.76], [-1.013, 11.292, -12.718], [-0.991, 7.162, -12.714], [-1.049, 9.226, -12.133], [-1.063, 4.998, -11.962], [-1.05, 1.143, -11.966], [1.089, 7.271, -11.978], [1.073, 11.198, -11.971], [3.07, 4.989, -11.779], [-3.078, 7.338, -11.761], [1.649, 4.67, -10.371], [-4.504, 7.646, -10.368], [4.471, 4.65, -10.375], [-1.684, 7.676, -10.38], [-1.82, 4.695, -10.303], [1.82, 7.622, -10.31], [4.342, 7.62, -10.308], [-4.346, 4.695, -10.307], [1.589, 3.08, -9.327], [-1.559, 3.079, -9.325], [1.552, 9.236, -9.327], [-1.587, 9.239, -9.299], [4.584, 6.133, -9.202], [-1.572, 6.189, -9.204], [1.574, 6.138, -9.198], [-4.584, 6.178, -9.196], [0.004, 3.08, -8.238], [-0.007, 9.236, -8.23], [-0.003, 12.313, -8.177], [-0.003, 6.161, -8.179], [-3.081, 3.079, -8.162], [3.077, 3.08, -8.151], [-3.075, 6.182, -8.093], [3.08, 6.136, -8.092], [0.0, 4.606, -7.111], [0.0, 1.554, -7.11], [0.002, 10.763, -7.106], [0.001, 7.71, -7.106], [-3.079, 4.609, -7.066], [3.078, 7.707, -7.065], [-3.08, 7.719, -7.046], [3.077, 4.598, -7.046], [-1.531, 4.609, -5.992], [1.532, 7.706, -5.99], [1.532, 10.767, -5.99], [-1.531, 1.55, -5.992], [-1.529, 7.707, -5.985], [-1.529, 10.766, -5.985], [1.528, 4.609, -5.985], [1.528, 1.55, -5.985], [-1.535, 3.079, -4.899], [-1.534, 6.156, -4.91], [-4.623, 6.157, -4.909], [1.532, 3.079, -4.894], [1.534, 6.158, -4.909], [1.535, 9.236, -4.898], [-1.532, 9.236, -4.894], [4.623, 6.159, -4.91], [0.0, 0.0, -3.81], [0.0, 3.079, -3.81], [-3.079, 3.079, -3.81], [-3.079, 6.157, -3.81], [3.079, 3.079, -3.81], [3.079, 6.157, -3.81], [0.0, 6.157, -3.81], [0.0, 9.236, -3.81], [0.0, 1.539, -2.721], [0.0, 4.618, -2.721], [-3.079, 4.618, -2.721], [-3.079, 7.696, -2.721], [3.079, 4.618, -2.721], [3.079, 7.696, -2.721], [0.0, 7.696, -2.721], [0.0, 10.775, -2.721], [1.539, 10.775, -1.633], [1.539, 1.539, -1.633], [4.618, 7.696, -1.633], [-1.539, 4.618, -1.633], [-1.539, 7.696, -1.633], [4.618, 4.618, -1.633], [1.539, 4.618, -1.633], [1.539, 7.696, -1.633], [-4.618, 6.157, -0.544], [1.539, 3.079, -0.544], [-1.539, 3.079, -0.544], [-1.539, 6.157, -0.544], [-1.539, 9.236, -0.544], [4.618, 6.157, -0.544], [1.539, 6.157, -0.544], [1.539, 9.236, -0.544], [-3.079, 3.079, 0.544], [-3.079, 6.157, 0.544], [0.0, 0.0, 0.544], [0.0, 3.079, 0.544], [0.0, 6.157, 0.544], [0.0, 9.236, 0.544], [3.079, 3.079, 0.544], [3.079, 6.157, 0.544], [-3.079, 4.618, 1.633], [-3.079, 7.696, 1.633], [0.0, 1.539, 1.633], [0.0, 4.618, 1.633], [0.0, 7.696, 1.633], [0.0, 10.775, 1.633], [3.079, 4.618, 1.633], [3.079, 7.696, 1.633], [4.618, 7.696, 2.721], [-1.539, 4.618, 2.721], [-4.618, 4.618, 2.721], [1.539, 1.539, 2.721], [1.539, 4.618, 2.721], [1.539, 7.696, 2.721], [-1.539, 7.696, 2.721], [4.618, 4.618, 2.721], [-1.539, 3.079, 3.81], [-1.539, 6.157, 3.81], [-4.618, 6.157, 3.81], [1.539, 3.079, 3.81], [1.539, 6.157, 3.81], [1.539, 9.236, 3.81], [-1.539, 9.236, 3.81], [4.618, 6.157, 3.81], [-0.007, 0.002, 4.908], [-0.007, 3.076, 4.907], [-3.075, 3.074, 4.908], [-3.083, 6.15, 4.902], [3.075, 3.085, 4.902], [3.083, 6.161, 4.908], [0.004, 6.152, 4.903], [0.004, 9.24, 4.904], [-0.035, 1.54, 6.002], [3.099, 7.695, 6.006], [0.024, 7.696, 5.981], [-3.098, 7.696, 5.974], [3.078, 4.628, 5.992], [-0.004, 4.611, 5.991], [-3.079, 4.606, 5.995], [-0.004, 10.782, 5.995], [-1.538, 7.696, 7.023], [1.502, 1.539, 7.062], [1.573, 7.695, 7.088], [4.607, 7.7, 7.16], [-1.541, 4.595, 7.093], [4.613, 4.64, 7.094], [1.536, 4.62, 7.078], [1.536, 10.768, 7.084], [-1.547, 9.237, 8.099], [-1.543, 6.155, 8.094], [1.52, 3.082, 8.144], [1.556, 6.147, 8.178], [-4.638, 6.156, 8.144], [1.555, 9.233, 8.178], [-1.553, 3.104, 8.258], [4.612, 6.138, 8.254], [-3.054, 8.943, 9.179], [-0.056, 6.379, 9.186], [-3.051, 6.424, 9.182], [-0.054, 9.026, 9.192], [0.056, 3.078, 9.35], [0.064, -0.031, 9.362], [3.029, 6.104, 9.415], [3.006, 9.337, 9.442], [-1.416, 7.682, 11.37], [0.619, 1.525, 11.445], [2.695, 7.688, 11.473], [0.666, 9.791, 11.473], [0.658, 5.602, 11.474], [-1.423, 3.563, 11.505], [2.674, 3.627, 11.483], [4.729, 5.643, 11.501], [-3.498, 5.558, 11.469], [-1.416, 9.721, 12.208], [-1.42, 5.647, 12.206], [0.619, 7.689, 12.22], [-3.462, 7.679, 12.208], [-1.416, 1.525, 12.274], [0.64, 3.563, 12.285], [-5.522, 5.645, 12.293], [-3.472, 3.56, 12.317], [2.682, 5.649, 12.309], [-0.396, 6.66, 13.918], [-2.45, 8.707, 13.92], [-0.389, 2.552, 13.959], [3.708, 6.658, 13.967], [-0.395, 10.762, 13.95], [-4.496, 6.659, 13.955], [1.654, 8.707, 13.964], [-2.446, 4.606, 13.959], [1.658, 4.605, 13.989], [-2.446, 2.559, 14.803], [-0.393, 0.494, 14.798], [-4.5, 4.605, 14.798], [1.653, 6.66, 14.796], [3.709, 4.606, 14.796], [-0.402, 8.704, 14.776], [-0.395, 4.605, 14.792], [1.661, 2.548, 14.792], [-2.441, 6.665, 14.774], [0.63, 9.736, 16.465], [2.68, 7.686, 16.471], [4.736, 5.63, 16.471], [-1.423, 7.684, 16.455], [0.628, 5.633, 16.467], [2.685, 3.576, 16.467], [-3.474, 5.632, 16.464], [-1.423, 3.58, 16.47], [0.633, 1.524, 16.469], [-3.475, 3.581, 17.303], [-1.422, 1.526, 17.306], [-5.526, 5.629, 17.306], [0.627, 7.685, 17.301], [2.682, 5.631, 17.303], [-1.421, 9.733, 17.301], [-1.424, 5.634, 17.298], [0.631, 3.578, 17.302], [-3.472, 7.683, 17.302], [-0.396, 10.761, 18.979], [1.657, 8.711, 18.976], [3.705, 6.659, 18.976], [-2.448, 8.708, 18.975], [-0.397, 6.659, 18.972], [1.656, 4.606, 18.974], [-4.5, 6.655, 18.98], [-2.45, 4.605, 18.976], [-0.397, 2.552, 18.977], [-4.498, 4.604, 19.813], [-2.45, 2.552, 19.813], [-0.4, 0.499, 19.82], [-0.396, 8.709, 19.819], [1.656, 6.663, 19.81], [3.705, 4.604, 19.807], [-2.449, 6.656, 19.812], [-0.398, 4.606, 19.804], [1.657, 2.551, 19.812], [4.723, 5.637, 21.478], [0.638, 9.728, 21.486], [2.678, 7.688, 21.492], [2.682, 3.575, 21.484], [-1.419, 7.682, 21.481], [0.628, 5.638, 21.472], [0.627, 1.521, 21.478], [-3.473, 5.633, 21.494], [-1.424, 3.577, 21.478]]}}], "notes_on_the_results": {"notes": ["the search could add or remove atoms at the chemical potentials given, as if from a reservoir, and the interface energy includes what that gained; had the two crystals been their only source, with pure elements left over, the same cells would give 3.40 J/m², or less if those elements reacted in turn"]}, "run_times": ["structure search with the learned potential PET-MAD, 5 runs (116 to 258 atoms): 625 to 1,364 s each on 16 vCPUs (AMD EPYC).", "r²SCAN relaxation in our DFT code (258 atoms): 489 s on 16 vCPUs (Intel Xeon).", "r²SCAN single point in our DFT code (258 atoms): 2,231 s on 16 vCPUs (Intel Xeon)."]}